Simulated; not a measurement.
{"formula": "V2IBr5", "space_group": "P1", "property": "relaxed structure and formation energy", "method": {"name": "r²SCAN+U+rVV10 (U = 1 eV on V)", "program": "dft", "known_error": "On oxides and halides with a U in our tests, it missed measured formation enthalpies by 0.03 eV per atom and volumes by 2% on average. Its competing phases and elements may have used any of our builds. Put on one zero, their energies agreed within 0.13 meV per atom in nine of ten, but about one magnetic run in fifty ended in another state."}, "notes": ["The values with spin–orbit coupling rest on a further run, with no atom moved and the spins started along c. All the others leave it out.", "The hull is built from a list of measured and predicted phases of these elements, in the same method. Most of those were relaxed by a learned potential and then loosely by DFT, which in a few left the potential's cell as it was.", "The energies of the metals with a U, and of O₂, F₂ and Cl₂, each have a shift that is fitted to measured formation enthalpies.", "A label such as V1 counts that element's sites, in the structure's order.", "The formation energy is relative to V's fitted energy, solid I₂ and solid Br₂.", "Its gap is called direct or indirect in the zone of the magnetic cell, which is twice as large as the crystal's primitive cell and folds its bands.", "In our tests on five chlorides and bromides, the gap in r²SCAN with a U was up to 1.5 eV too narrow.", "r²SCAN+U+rVV10 can choose the wrong magnetic order, or give one to a crystal that really has none.", "With a U, an order of the d orbitals can distort a crystal far more than it really does."], "caution": "Some of these results are doubtful; see the notes after them.", "structure": {"cell": {"a": 6.264, "b": 6.576, "c": 6.584, "alpha": 118.43, "beta": 90.86, "gamma": 90.09}, "sites": [["V", "1a", 0, 0, 0], ["V", "1a", 0.4955, 0.9993, 0.0002], ["I", "1a", 0.7441, 0.3336, 0.333], ["Br", "1a", 0.243, 0.9877, 0.3003], ["Br", "1a", 0.2477, 0.2998, 0.9892], ["Br", "1a", 0.2516, 0.6976, 0.698], ["Br", "1a", 0.747, 0.7007, 0.0082], ["Br", "1a", 0.7521, 0.0084, 0.701]], "relaxed_in": "r²SCAN+U+rVV10 (U = 1 eV on V)", "before_relaxation": {"source": "a calculated one from the Open Quantum Materials Database", "space_group": "Amm2", "cell": {"a": 6.203, "b": 11.43, "c": 6.757}, "sites": [["V", "4c", 0.2586, 0, 0], ["I", "2a", 0, 0, 0.327], ["Br", "2b", 0.5, 0, 0.6988], ["Br", "4d", 0, 0.1497, 0.8568], ["Br", "4e", 0.5, 0.1539, 0.1459]]}}, "values": {"formation_energy_eV_per_atom": -0.937, "energy_above_hull_meV_per_atom": 41, "band_gap_eV": 1.25, "gap_is_direct": false, "least_direct_gap_eV": 1.28, "density_g_per_cm3": 4.38, "volume_Å3_per_atom": 29.8, "magnetic_order": "antiferromagnetic", "kind_of_order_is_decided_in_this_method": true, "net_moment_μB_per_formula_unit": 0.0, "formation_energy_with_spin_orbit_eV_per_atom": -0.931, "band_gap_with_spin_orbit_eV": 1.17, "dimensions_of_bonding": 1, "is_polar": true, "nearest_neighbours_Å": {"V–Br": 2.51, "V–I": 2.71}, "neighbours": {"V1 and V2": "5 Br at 2.51 to 2.59 Å, 1 I at 2.71 to 2.78 Å and 2 V at 3.10 to 3.16 Å [VBr₅I octahedron, angles 85 to 95°]", "I": "2 V at 2.71 and 2.78 Å (70° apart)", "Br1, Br2, Br3, Br4 and Br5": "2 V at 2.51 to 2.59 Å (75 to 77° apart)"}, "lowest_mixture_of_other_formulas": [{"formula": "VBr3", "space_group": "P-1", "share_of_atoms": 0.5, "formation_energy_eV_per_atom": -1.048, "structure_is_by_analogy": true}, {"formula": "VBr2", "space_group": "P-3m1", "share_of_atoms": 0.375, "formation_energy_eV_per_atom": -1.209, "structure_is_from": "the Materials Project"}, {"formula": "I2", "share_of_atoms": 0.125}], "energy_above_that_mixture_meV_per_atom": 41}, "notes_on_the_results": {"notes": ["DFT reaches this structure both by itself and after a learned potential has taken the relaxation's first steps. No distortion of lower symmetry was looked for, except any that an order of spins or orbitals brings, so the crystal may be unstable against one.", "The crystal's structure is within 0.1 Å of space group Cm.", "The crystal's relaxation began in space group Amm2 with 8 atoms in the primitive cell, and didn't keep that symmetry.", "Through its 1 I and 5 Br, each V shares faces with 2 V.", "The strongest bonds, judged by their lengths, form chains, and the shortest contact between those is Br–Br at 3.91 Å.", "Another structure of this formula, one from OQMD in space group Amm2, lies 4 meV per atom above the crystal, which counts as a tie, and has nearly the same volume.", "Occupations of the d shells' natural orbitals, out of 1 for each spin, with U = 1 eV on V: V1, majority 0.99, 0.98, 0.35, 0.30, 0.15 and minority 0.26, 0.24, 0.09, 0.08, 0.06; V2, majority 0.99, 0.98, 0.37, 0.29, 0.16 and minority 0.26, 0.23, 0.09, 0.08, 0.06.", "The electrons with a U may settle in several states, and this is the lowest that a search found in this cell. The orbitals with a U have less symmetry than the starting structure, and the atoms were free to follow."]}, "run_times": {"relaxation_and_ground_state": ["The learned potential PET-OMat, first guess at the structure, which DFT may not use (8 atoms): 6 s on 4 vCPUs (AMD EPYC).", "r²SCAN+U+rVV10 single point, 17 runs: from 20 s to 74 s (both of those: 8 atoms, 48 k-points, spin-polarised) on 4 vCPUs (Intel Xeon), summing to 12 min.", "r²SCAN+U+rVV10 single point, 13 runs (spin-polarised): from 10 s to 96 s (both of those: 8 atoms, 192 k-points) on 16 vCPUs, summing to 6.9 min.", "r²SCAN+U+rVV10 search for the lowest filling of the orbitals, 5 runs (spin-polarised, light settings): from 4.1 min (8 atoms, 12 k-points) to 8.0 min (8 atoms, 3×3×3 k-mesh) on 4 vCPUs (Intel Xeon), summing to 30 min.", "r²SCAN+U+rVV10 relaxation, 8 runs (spin-polarised): from 11 s (8 atoms, 180 k-points, 2 steps) to 68 s (16 atoms, 90 k-points, 2 steps) on 16 vCPUs, summing to 3.5 min.", "r²SCAN+U+rVV10 single point with band energies, 4 runs (16 atoms, spin-polarised): from 16 s (18 k-points, bands at 12 k-points) to 35 s (90 k-points, bands at 107 k-points) on 16 vCPUs, summing to 98 s.", "r²SCAN+U+rVV10+SOC single point with band energies (16 atoms, 18 k-points, bands at 12 k-points): 22 s on 16 vCPUs (AMD EPYC).", "Together these used 6.2 vCPU-hours."]}}